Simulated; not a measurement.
{"series": "Gases splitting across In–O in amorphous In₂O₃", "what_changes": "the gas", "about": "These values are gathered from the members' own records, and the series may have further members that aren't given here. A pair of members is compared in the methods that have both. The methods disagree on it if two put it in opposite orders, each by more than any stated margin, and it's otherwise too close to tell if one is within that margin. Signs are counted likewise. A percentage is null where the mean size is within the margin. Agreement between methods doesn't show that they're right.", "quantities": [{"quantity": "the lowest top over the free gas, in eV", "methods_and_checks": ["Plane-wave PAW DFT in VASP 6.6.1, at Γ, in periodic amorphous cells with no surface, which a learned potential quenched or annealed and DFT relaxed. The learned potential PET-MAD searched the bonds, and r²SCAN+rVV10 repeated a few. The other methods are single points at its structures. A molecule H–Y splits across a bond M–X, to give M–Y and X–H. It reacts, with no second one to help it, and energies have no zero-point term. A top is a path's highest saddle, and its barrier counts from the lowest minimum found before it, inside the film. A lowest value is among the few bonds that DFT repeated, and a typical one is a mean over about three near the potential's median. Energies over the free gas include the strain of making room in a cell of fixed volume, which a surface would spare, and which can outweigh the bonds' own energies in a dense film or for a large molecule. At a metal, Y usually ends among several cations, of which M is only one and needn't be the nearest, so a film's different bonds can give much the same products. In a silicate X may have no second Si, so that the reaction there cuts no bridge between two Si. These reactions missed our thin check against measurements: the lowest energies of reaction were about 1.1 eV (530%) too low, the measured ones lay between our lowest and typical ones, and one of three orders was wrong. In small molecules all four functionals put such tops about 0.2 eV (15%) under CCSD(T)'s, so their agreement doesn't bound the error. A typical value is also unsure by about 0.2 eV (11 to 27%), from the choice of bonds. In films with a metal, a harder search moved values by up to 0.4 eV (about half their size), and a large molecule's typical ones by far more."], "members": [{"member": "H₂", "note": "Of the 6 bonds studied, the molecule falls apart with no barrier once it's put there at 1. The lowest start with no barrier lies about 0.8 eV over the free gas, in r²SCAN+rVV10."}, {"member": "NH₃", "r²SCAN+rVV10": 0.7, "r²SCAN": 1.03, "rev-vdW-DF2": 1.11, "PBE0-D3(BJ)": 0.47}, {"member": "H₂O", "note": "Of the 5 bonds studied, the molecule falls apart with no barrier once it's put there at 2. The lowest start with no barrier lies about 1.3 eV over the free gas, in r²SCAN+rVV10. M and X stay bonded.", "r²SCAN": 0.33, "rev-vdW-DF2": 0.4, "PBE0-D3(BJ)": 0.13}, {"member": "CH₃OH", "note": "Of the 6 bonds studied, the molecule falls apart with no barrier once it's put there at 1, falls apart from a start with the bond already open at 3 and splits at another bond first at 2. The lowest start from which it falls apart lies about 2.2 eV over the free gas, in r²SCAN+rVV10. By the potential, the molecule splits at another bond first at 9 of 24 random bonds, so it may have easier ways to react."}, {"member": "HF", "note": "Of the 6 bonds studied, the molecule falls apart with no barrier once it's put there at 4 and falls apart from a start with the bond already open at 2."}, {"member": "H₂S", "note": "Of the 6 bonds studied, the molecule falls apart with no barrier once it's put there at 1 and falls apart from a start with the bond already open at 4. The lowest start from which it falls apart lies about 2.2 eV over the free gas, in r²SCAN+rVV10."}, {"member": "HCl", "note": "Of the 5 bonds studied, the molecule falls apart from a start with the bond already open at 4 and falls apart with no barrier once it's put there at 1. The lowest start from which it falls apart lies about 1.8 eV over the free gas, in r²SCAN+rVV10."}, {"member": "HBr", "note": "Of the 6 bonds studied, the molecule falls apart from a start with the bond already open at 3, falls apart with no barrier once it's put there at 2 and splits at another bond first at 1. The lowest start from which it falls apart lies about 2.3 eV over the free gas, in r²SCAN+rVV10. By the potential, the molecule splits at another bond first at 5 of 24 random bonds, so it may have easier ways to react."}]}, {"quantity": "the barrier at the bond with the lowest top, in eV", "methods_and_checks": ["Plane-wave PAW DFT in VASP 6.6.1, at Γ, in periodic amorphous cells with no surface, which a learned potential quenched or annealed and DFT relaxed. The learned potential PET-MAD searched the bonds, and r²SCAN+rVV10 repeated a few. The other methods are single points at its structures. A molecule H–Y splits across a bond M–X, to give M–Y and X–H. It reacts, with no second one to help it, and energies have no zero-point term. A top is a path's highest saddle, and its barrier counts from the lowest minimum found before it, inside the film. A lowest value is among the few bonds that DFT repeated, and a typical one is a mean over about three near the potential's median. Energies over the free gas include the strain of making room in a cell of fixed volume, which a surface would spare, and which can outweigh the bonds' own energies in a dense film or for a large molecule. At a metal, Y usually ends among several cations, of which M is only one and needn't be the nearest, so a film's different bonds can give much the same products. In a silicate X may have no second Si, so that the reaction there cuts no bridge between two Si. These reactions missed our thin check against measurements: the lowest energies of reaction were about 1.1 eV (530%) too low, the measured ones lay between our lowest and typical ones, and one of three orders was wrong. In small molecules all four functionals put such tops about 0.2 eV (15%) under CCSD(T)'s, so their agreement doesn't bound the error. A typical value is also unsure by about 0.2 eV (11 to 27%), from the choice of bonds. In films with a metal, a harder search moved values by up to 0.4 eV (about half their size), and a large molecule's typical ones by far more."], "members": [{"member": "H₂", "note": "Of the 6 bonds studied, the molecule falls apart with no barrier once it's put there at 1."}, {"member": "NH₃", "r²SCAN+rVV10": 0.31, "r²SCAN": 0.32, "rev-vdW-DF2": 0.37, "PBE0-D3(BJ)": 0.28}, {"member": "H₂O", "note": "Of the 5 bonds studied, the molecule falls apart with no barrier once it's put there at 2. M and X stay bonded.", "r²SCAN+rVV10": 0.46, "r²SCAN": 0.47, "rev-vdW-DF2": 0.46, "PBE0-D3(BJ)": 0.54}, {"member": "CH₃OH", "note": "Of the 6 bonds studied, the molecule falls apart with no barrier once it's put there at 1, falls apart from a start with the bond already open at 3 and splits at another bond first at 2. By the potential, the molecule splits at another bond first at 9 of 24 random bonds, so it may have easier ways to react."}, {"member": "HF", "note": "Of the 6 bonds studied, the molecule falls apart with no barrier once it's put there at 4 and falls apart from a start with the bond already open at 2."}, {"member": "H₂S", "note": "Of the 6 bonds studied, the molecule falls apart with no barrier once it's put there at 1 and falls apart from a start with the bond already open at 4."}, {"member": "HCl", "note": "Of the 5 bonds studied, the molecule falls apart from a start with the bond already open at 4 and falls apart with no barrier once it's put there at 1."}, {"member": "HBr", "note": "Of the 6 bonds studied, the molecule falls apart from a start with the bond already open at 3, falls apart with no barrier once it's put there at 2 and splits at another bond first at 1. By the potential, the molecule splits at another bond first at 5 of 24 random bonds, so it may have easier ways to react."}], "agreement": {"margin": 0.1, "all methods": {"on_each_member's_sign": {"agree": 2, "disagree": 0}, "on_each_pair's_order": {"agree": 0, "disagree": 0, "too_close_to_tell": 1}}, "r²SCAN against r²SCAN+rVV10": {"on_each_member's_sign": {"agree": 2, "disagree": 0}, "on_each_pair's_order": {"agree": 1, "disagree": 0}, "mean_difference": 0.01, "mean_absolute_difference_as_percent_of_the_mean_size": 2.6, "mean_absolute_difference_in_changes_between_members_as_percent_of_their_mean_size": 0.0}, "rev-vdW-DF2 against r²SCAN+rVV10": {"on_each_member's_sign": {"agree": 2, "disagree": 0}, "on_each_pair's_order": {"agree": 0, "disagree": 0, "too_close_to_tell": 1}, "mean_difference": 0.03, "mean_absolute_difference_as_percent_of_the_mean_size": 7.8, "mean_absolute_difference_in_changes_between_members_as_percent_of_their_mean_size": 40.0}, "PBE0-D3(BJ) against r²SCAN+rVV10": {"on_each_member's_sign": {"agree": 2, "disagree": 0}, "on_each_pair's_order": {"agree": 1, "disagree": 0}, "mean_difference": 0.025, "mean_absolute_difference_as_percent_of_the_mean_size": 14.3, "mean_absolute_difference_in_changes_between_members_as_percent_of_their_mean_size": 73.3}}}, {"quantity": "the lowest energy of reaction, in eV", "methods_and_checks": ["Plane-wave PAW DFT in VASP 6.6.1, at Γ, in periodic amorphous cells with no surface, which a learned potential quenched or annealed and DFT relaxed. The learned potential PET-MAD searched the bonds, and r²SCAN+rVV10 repeated a few. The other methods are single points at its structures. A molecule H–Y splits across a bond M–X, to give M–Y and X–H. It reacts, with no second one to help it, and energies have no zero-point term. A top is a path's highest saddle, and its barrier counts from the lowest minimum found before it, inside the film. A lowest value is among the few bonds that DFT repeated, and a typical one is a mean over about three near the potential's median. Energies over the free gas include the strain of making room in a cell of fixed volume, which a surface would spare, and which can outweigh the bonds' own energies in a dense film or for a large molecule. At a metal, Y usually ends among several cations, of which M is only one and needn't be the nearest, so a film's different bonds can give much the same products. In a silicate X may have no second Si, so that the reaction there cuts no bridge between two Si. These reactions missed our thin check against measurements: the lowest energies of reaction were about 1.1 eV (530%) too low, the measured ones lay between our lowest and typical ones, and one of three orders was wrong. In small molecules all four functionals put such tops about 0.2 eV (15%) under CCSD(T)'s, so their agreement doesn't bound the error. A typical value is also unsure by about 0.2 eV (11 to 27%), from the choice of bonds. In films with a metal, a harder search moved values by up to 0.4 eV (about half their size), and a large molecule's typical ones by far more."], "members": [{"member": "H₂", "note": "H₂ might instead reduce the cations, with both H on O, which wasn't searched, and may end far lower. M and X stay bonded.", "r²SCAN": -0.32, "rev-vdW-DF2": -0.34, "PBE0-D3(BJ)": -0.59}, {"member": "NH₃", "r²SCAN": 0.42, "rev-vdW-DF2": 0.54, "PBE0-D3(BJ)": -0.28}, {"member": "H₂O", "note": "M and X stay bonded.", "r²SCAN": -0.41, "rev-vdW-DF2": -0.27, "PBE0-D3(BJ)": -0.75}, {"member": "CH₃OH", "note": "M and X stay bonded.", "r²SCAN": 0.93, "rev-vdW-DF2": 1.12, "PBE0-D3(BJ)": 0.19}, {"member": "HF", "note": "M and X stay bonded.", "r²SCAN+rVV10": -1.45, "r²SCAN": -1.23, "rev-vdW-DF2": -1.06, "PBE0-D3(BJ)": -1.24}, {"member": "H₂S", "note": "With the gas taken from the path's start, the film relaxes to a form 0.17 eV over its first, so energies over the bare film may be too high by as much.", "r²SCAN+rVV10": 0.82, "r²SCAN": 1.3, "rev-vdW-DF2": 1.13, "PBE0-D3(BJ)": 0.58}, {"member": "HCl", "note": "M and X stay bonded.", "r²SCAN": -0.26, "rev-vdW-DF2": -0.19, "PBE0-D3(BJ)": -0.81}, {"member": "HBr", "note": "M and X stay bonded.", "r²SCAN": 0.07, "rev-vdW-DF2": 0.12, "PBE0-D3(BJ)": -0.68}]}, {"quantity": "a typical top over the free gas, in eV", "methods_and_checks": ["Plane-wave PAW DFT in VASP 6.6.1, at Γ, in periodic amorphous cells with no surface, which a learned potential quenched or annealed and DFT relaxed. The learned potential PET-MAD searched the bonds, and r²SCAN+rVV10 repeated a few. The other methods are single points at its structures. A molecule H–Y splits across a bond M–X, to give M–Y and X–H. It reacts, with no second one to help it, and energies have no zero-point term. A top is a path's highest saddle, and its barrier counts from the lowest minimum found before it, inside the film. A lowest value is among the few bonds that DFT repeated, and a typical one is a mean over about three near the potential's median. Energies over the free gas include the strain of making room in a cell of fixed volume, which a surface would spare, and which can outweigh the bonds' own energies in a dense film or for a large molecule. At a metal, Y usually ends among several cations, of which M is only one and needn't be the nearest, so a film's different bonds can give much the same products. In a silicate X may have no second Si, so that the reaction there cuts no bridge between two Si. These reactions missed our thin check against measurements: the lowest energies of reaction were about 1.1 eV (530%) too low, the measured ones lay between our lowest and typical ones, and one of three orders was wrong. In small molecules all four functionals put such tops about 0.2 eV (15%) under CCSD(T)'s, so their agreement doesn't bound the error. A typical value is also unsure by about 0.2 eV (11 to 27%), from the choice of bonds. In films with a metal, a harder search moved values by up to 0.4 eV (about half their size), and a large molecule's typical ones by far more."], "members": [{"member": "H₂", "note": "It's over 3 bonds.", "r²SCAN+rVV10": 1.75, "r²SCAN": 1.88, "rev-vdW-DF2": 1.77, "PBE0-D3(BJ)": 1.72}, {"member": "NH₃", "note": "It's over 3 bonds. M and X stay bonded at 2 of them. A doubt at one of them: With the gas taken from the path's start, the film relaxes to a form 0.89 eV over its first, so energies over the bare film may be too high by as much, and the barrier off by as much.", "r²SCAN+rVV10": 2.61, "r²SCAN": 2.94, "rev-vdW-DF2": 2.93, "PBE0-D3(BJ)": 2.41}, {"member": "H₂O", "note": "Of the 3 typical bonds studied, the molecule falls apart with no barrier once it's put there at 2."}, {"member": "CH₃OH", "note": "Of the 3 typical bonds studied, the molecule falls apart with no barrier once it's put there at 1, splits at another bond first at 1 and falls apart from a start with the bond already open at 1."}, {"member": "HF", "note": "Of the 3 typical bonds studied, the molecule falls apart with no barrier once it's put there at 2 and falls apart from a start with the bond already open at 1."}, {"member": "H₂S", "note": "Of the 3 typical bonds studied, the molecule falls apart with no barrier once it's put there at 1 and falls apart from a start with the bond already open at 1."}, {"member": "HCl", "note": "Of the 2 typical bonds studied, the molecule falls apart from a start with the bond already open at 2."}, {"member": "HBr", "note": "Of the 3 typical bonds studied, the molecule falls apart from a start with the bond already open at 2 and falls apart with no barrier once it's put there at 1."}], "agreement": {"margin": 0.1, "all methods": {"on_each_member's_sign": {"agree": 2, "disagree": 0}, "on_each_pair's_order": {"agree": 1, "disagree": 0}}, "r²SCAN against r²SCAN+rVV10": {"on_each_member's_sign": {"agree": 2, "disagree": 0}, "on_each_pair's_order": {"agree": 1, "disagree": 0}, "mean_difference": 0.23, "mean_absolute_difference_as_percent_of_the_mean_size": 10.6, "mean_absolute_difference_in_changes_between_members_as_percent_of_their_mean_size": 23.3}, "rev-vdW-DF2 against r²SCAN+rVV10": {"on_each_member's_sign": {"agree": 2, "disagree": 0}, "on_each_pair's_order": {"agree": 1, "disagree": 0}, "mean_difference": 0.17, "mean_absolute_difference_as_percent_of_the_mean_size": 7.8, "mean_absolute_difference_in_changes_between_members_as_percent_of_their_mean_size": 34.9}, "PBE0-D3(BJ) against r²SCAN+rVV10": {"on_each_member's_sign": {"agree": 2, "disagree": 0}, "on_each_pair's_order": {"agree": 1, "disagree": 0}, "mean_difference": -0.115, "mean_absolute_difference_as_percent_of_the_mean_size": 5.3, "mean_absolute_difference_in_changes_between_members_as_percent_of_their_mean_size": 19.8}}}, {"quantity": "a typical energy of reaction, in eV", "methods_and_checks": ["Plane-wave PAW DFT in VASP 6.6.1, at Γ, in periodic amorphous cells with no surface, which a learned potential quenched or annealed and DFT relaxed. The learned potential PET-MAD searched the bonds, and r²SCAN+rVV10 repeated a few. The other methods are single points at its structures. A molecule H–Y splits across a bond M–X, to give M–Y and X–H. It reacts, with no second one to help it, and energies have no zero-point term. A top is a path's highest saddle, and its barrier counts from the lowest minimum found before it, inside the film. A lowest value is among the few bonds that DFT repeated, and a typical one is a mean over about three near the potential's median. Energies over the free gas include the strain of making room in a cell of fixed volume, which a surface would spare, and which can outweigh the bonds' own energies in a dense film or for a large molecule. At a metal, Y usually ends among several cations, of which M is only one and needn't be the nearest, so a film's different bonds can give much the same products. In a silicate X may have no second Si, so that the reaction there cuts no bridge between two Si. These reactions missed our thin check against measurements: the lowest energies of reaction were about 1.1 eV (530%) too low, the measured ones lay between our lowest and typical ones, and one of three orders was wrong. In small molecules all four functionals put such tops about 0.2 eV (15%) under CCSD(T)'s, so their agreement doesn't bound the error. A typical value is also unsure by about 0.2 eV (11 to 27%), from the choice of bonds. In films with a metal, a harder search moved values by up to 0.4 eV (about half their size), and a large molecule's typical ones by far more."], "members": [{"member": "H₂", "note": "It's over 3 bonds.", "r²SCAN+rVV10": 1.1, "r²SCAN": 1.23, "rev-vdW-DF2": 1.14, "PBE0-D3(BJ)": 1.0}, {"member": "NH₃", "note": "It's over 3 bonds. M and X stay bonded at 2 of them. A doubt at one of them: With the gas taken from the path's start, the film relaxes to a form 0.89 eV over its first, so energies over the bare film may be too high by as much, and the barrier off by as much.", "r²SCAN+rVV10": 1.72, "r²SCAN": 2.04, "rev-vdW-DF2": 2.09, "PBE0-D3(BJ)": 1.41}, {"member": "H₂O", "note": "It's over 3 bonds. The potential found a path of this reaction's own at only 8 of 24 random bonds. M and X stay bonded at 2 of them. A doubt at one of them: With the gas taken from the path's start, the film relaxes to a form 0.27 eV over its first, so energies over the bare film may be too high by as much, and the barrier off by as much.", "r²SCAN": 0.83, "rev-vdW-DF2": 0.97, "PBE0-D3(BJ)": 0.53}, {"member": "CH₃OH", "note": "It's over 3 bonds. The potential found a path of this reaction's own at only 12 of 24 random bonds. M and X stay bonded at 2 of them. A doubt at one of them: With the gas taken from the path's start, the film relaxes to a form 3.26 eV over its first, so energies over the bare film may be too high by as much. A doubt at one of them: With the gas taken from the path's start, the film relaxes to a form 1.21 eV over its first, so energies over the bare film may be too high by as much.", "r²SCAN+rVV10": 3.03, "r²SCAN": 3.58, "rev-vdW-DF2": 3.6, "PBE0-D3(BJ)": 2.89}, {"member": "HF", "note": "It's over 3 bonds. M and X stay bonded at 1 of them.", "rev-vdW-DF2": 0.27, "PBE0-D3(BJ)": -0.04}, {"member": "H₂S", "note": "It's over 3 bonds. The potential found a path of this reaction's own at only 6 of 24 random bonds. M and X stay bonded at 1 of them. A doubt at one of them: With the gas taken from the path's start, the film relaxes to a form 0.51 eV over its first, so energies over the bare film may be too high by as much, and the barrier off by as much.", "r²SCAN+rVV10": 2.24, "r²SCAN": 2.7, "rev-vdW-DF2": 2.55, "PBE0-D3(BJ)": 1.91}, {"member": "HCl", "note": "It's over 2 bonds. A doubt at one of them: With the gas taken from the path's start, the film relaxes to a form 0.21 eV over its first, so energies over the bare film may be too high by as much.", "r²SCAN+rVV10": 1.15, "r²SCAN": 1.53, "rev-vdW-DF2": 1.66, "PBE0-D3(BJ)": 0.83}, {"member": "HBr", "note": "It's over 3 bonds. The potential found a path of this reaction's own at only 14 of 24 random bonds. M and X stay bonded at 1 of them. A doubt at one of them: It isn't known whether the film goes back to what it was once the gas is taken away. A doubt at one of them: In the products, the gap nearly closes, so a single determinant may be unreliable.", "r²SCAN+rVV10": 1.37, "r²SCAN": 1.81, "rev-vdW-DF2": 1.84, "PBE0-D3(BJ)": 0.92}]}]}